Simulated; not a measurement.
{"formula": "Na2Pd(SeO3)2", "space_group": "C2/m", "property": "refractive index and optical absorption", "method": {"name": "r²SCAN by independent particles, moved to HSE06's gap, without excitons, local fields, phonons or spin–orbit coupling", "program": "dft", "known_error": "In our tests on 54 crystals with direct gaps over 1.2 eV, it missed the refractive index measured below the gap by 3% on average, while Abbe numbers were about a quarter too high, and absorption near the edge was often only half the measured."}, "notes": ["If this gap lies between the filled and the empty d levels of Pd, excitations within that shell can absorb light far below it.", "The onsets share the error of HSE06's gap. We have no test on such crystals, and in our tests on nine compounds of Pd, Pt or Ir without moments, none an oxide, fluoride or chloride, HSE06 missed the measured gap by 0.3 eV on average, either way.", "Coordinates of k are in the reciprocal axes of the conventional cell.", "The remaining notes are on the crystal's structure and ground state.", "In our tests on compounds of Rh, Ir, Pd, Pt or Au with oxygen or a halogen, the gap in r²SCAN was typically 30 to 50% narrower than HSE06's, which may itself be too wide."], "structure": {"cell": {"a": 11.26, "b": 5.368, "c": 6.732, "beta": 121.18}, "sites": [["Na", "4i", 0.3539, 0, 0.214], ["Pd", "2a", 0, 0, 0], ["Se", "4i", 0.3003, 0, 0.7011], ["O", "4i", 0.41, 0, 0.6076], ["O", "8j", 0.1539, 0.2544, 0.1049]], "relaxed_in": "r²SCAN", "starting_structure": "a calculated one from the Alexandria database"}, "values": {"refractive_index_at_long_wavelengths": 1.84, "electronic_permittivity": 3.39, "refractive_index_at_589_nm": 1.9, "refractive_index_at_589_nm_by_polarisation": {"at 14° from a": 1.79, "at 17° from c": 1.81, "along b": 2.08}, "birefringence_at_long_wavelengths": 0.241, "birefringence_at_589_nm": 0.289, "abbe_number": 19, "onset_of_direct_absorption_at_1_per_μm_eV": 3.58, "onset_above_band_gap_eV": 0.1, "onset_of_direct_absorption_at_10_per_μm_eV": 3.81, "direct_absorption_at_589_nm_per_μm": 0, "efficiency_of_an_ideal_solar_cell_0.5_μm_thick_by_direct_absorption_percent": 0.9}, "ground_state": {"method": "r²SCAN", "program": "dft", "energy_above_hull_meV_per_atom": 4, "magnetic_order": "none"}, "notes_on_the_results": {"notes": ["Every transition is moved up by 1.53 eV, which makes the least direct gap 3.48 eV, as in HSE06. That is also its band gap.", "The transition across r²SCAN's least direct gap, at a point near k = (0.01, 0.43, 0.5), is forbidden or nearly so: its Kane energy 2|p|²/m is under 0.01 eV. No transition at that point up to 3.0 eV higher has a mean Kane energy of 1 eV.", "Some polarisation reaches 1 per μm at 3.52 eV, and at 5.33 eV all of them do, a spread of 1.82 eV. The first polarisation lies at 59° from a and the last at 16° from a, 75° apart. In between, the strongest absorption falls back to 0.52 per μm, at 4.72 eV.", "Up to 10 eV, the mean ε₂, smoothed by 0.1 eV, has 5 peaks, of which the lowest in energy and the most prominent are 1.6 at 4.0 eV, 4.1 at 5.0 eV, 3.3 at 7.9 eV and 3.9 at 9.7 eV."]}, "run_times": {"this_property": ["HSE06 single point with band energies (11 atoms, 60 k-points, bands at 7 k-points): 25 s on 16 vCPUs (Intel Xeon).", "r²SCAN single point with independent-particle optics (11 atoms, 120 k-points, 60-point k-mesh for the optics, 94 bands, k·p interpolation between the k-points): 36 s on 4 vCPUs (AMD EPYC).", "r²SCAN single point with independent-particle optics (11 atoms, 120 k-points, 1 k-point for the optics, 22 empty bands): 17 s on 4 vCPUs (AMD EPYC).", "Together these used 10 vCPU-minutes."]}}